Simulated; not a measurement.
{"formula": "K3Np2O5F2", "space_group": "I4/mmm", "property": "refractive index and optical absorption", "method": {"name": "r²SCAN by independent particles, moved to HSE06's gap, without excitons, local fields, phonons or spin–orbit coupling", "program": "dft", "known_error": "We have no test on magnets, and in our tests on 54 other crystals with direct gaps over 1.2 eV, it missed the refractive index measured below the gap by 3% on average."}, "notes": ["Spin–orbit coupling, which is left out, splits a partly filled f shell, and may change the gap and this spectrum markedly.", "The onsets share the error of HSE06's gap. We have no test on such magnets, and in our tests on four magnetic dioxides of actinides HSE06 missed the measured gap by 0.3 eV on average.", "The remaining notes are on the crystal's structure and ground state.", "A partly filled 5f shell has several states in r²SCAN, and a calculation can end in one that is up to 0.1 eV per atom above the lowest, with another gap and another ranking of the magnetic orders.", "The ground state's moments on neptunium are the spins alone, without the orbital moments that spin–orbit coupling brings. The real moments on neptunium, and their order, may be quite different, or they may vanish.", "r²SCAN puts the filled 5f levels of neptunium too high and the empty ones too low, so the real gap may be much wider than r²SCAN's, as it was by 1.5 to 2 eV in our tests of three dioxides.", "With spin–orbit coupling a gap in r²SCAN is usually too narrow, so it needn't be nearer the real one than the gap without.", "r²SCAN can choose the wrong magnetic order, or give one to a crystal that really has none."], "caution": "Some of these results are doubtful; see the notes after them.", "values": {"refractive_index_at_long_wavelengths": 1.89, "electronic_permittivity": 3.56, "refractive_index_at_589_nm": 2.01, "refractive_index_at_589_nm_by_polarisation": {"across c": 2.1, "along c": 1.82}, "birefringence_at_long_wavelengths": 0.2, "birefringence_at_589_nm": 0.28, "abbe_number": null, "onset_of_direct_absorption_at_1_per_μm_eV": 2.69, "onset_above_band_gap_eV": 0.07, "onset_of_direct_absorption_at_10_per_μm_eV": 2.74, "direct_absorption_at_589_nm_per_μm": 0, "efficiency_of_an_ideal_solar_cell_0.5_μm_thick_by_direct_absorption_percent": 8.9}, "structure": {"cell": {"a": 4.297, "c": 22.662}, "sites": [["K", "2a", 0, 0, 0], ["K", "4e", 0, 0, 0.1872], ["Np", "4e", 0, 0, 0.4046], ["O", "2b", 0, 0, 0.5], ["O", "8g", 0, 0.5, 0.1004], ["F", "4e", 0, 0, 0.3015]], "relaxed_in": "r²SCAN", "starting_structure": "a calculated one from the Alexandria database"}, "ground_state": {"method": "r²SCAN", "program": "dft", "energy_above_hull_meV_per_atom": 67, "magnetic_order": "ferromagnetic", "kind_of_order_is_decided_in_this_method": false}, "notes_on_the_results": {"notes": ["Every transition is moved up by 1.82 eV, which makes the least direct gap 2.63 eV, as in HSE06. That is also its band gap, to within 0.02 eV.", "The transition across r²SCAN's least direct gap is forbidden or nearly so: its Kane energy 2|p|²/m is under 0.01 eV. The first transition at that point whose mean Kane energy is 1 eV or more lies 2.98 eV higher.", "The polarisations' onsets lie close together: their spread, from where one reaches 1 per μm to where all do, is 0.04 eV.", "Up to 10 eV, the mean ε₂, smoothed by 0.1 eV, has peaks of 3.2 at 3.1 eV, 3.4 at 7.5 eV and 2.8 at 8.5 eV.", "The mean index rises by 0.1986 from 656 to 486 nm, for an Abbe number of 5.1, which doesn't count, since the crystal absorbs at or near those wavelengths.", "Sunlight (AM1.5G) offers 4.8 mA/cm² above the band gap of 2.62 eV, of which a film 500 nm thick on a mirror, with no reflection at its front, absorbs 4.2. With only the radiative loss of a perfect absorber with that gap, a film's efficiency would be 8.9%. That is as uncertain as the absorption near the edge.", "The shift exceeds the gap that it corrects, so the strength of the absorption near the edge is uncertain. Where that absorption is strong, the index is uncertain too, even at long wavelengths. In a magnet one shift for all transitions is crude, and those within an ion's own shell, which colour many such crystals, are missing. Its magnetic order, with its orbitals, has less symmetry than the given structure, and so adds to any difference between polarisations. Domains, or warmth, would average that part out. With Np, spin–orbit coupling could lower the edge by anything from almost nothing to about 1.2 eV, and no value from this spectrum is corrected for that. If p, d or f levels of Np form a band edge, spin–orbit coupling mixes them, which can brighten a weak or forbidden transition, though not one that parity forbids. r²SCAN misplaces the f levels of Np, so the transitions from or to them are unreliable.", "The order of its spins splits polarisations that the given structure makes alike, so the spread of the onsets is unsure, and the birefringence may owe something to that order.", "The remaining notes are on the crystal's structure and ground state.", "The magnetic order is undecided, since an order that lay near or below parallel spins in rougher runs has no final run on this structure.", "The gap depends on the magnetic order: on the k-points of the final runs in r²SCAN, an order with opposed spins at +5.8 meV per Np has a gap about 0.4 eV wider than the given order's.", "A distortion to a lower symmetry strains the crystal by up to 0.3% and shifts atoms by up to 0.06 Å, which is averaged out in the structure that is given."]}, "run_times": {"this_property": ["HSE06 single point with band energies, 2 runs (24 atoms, 20 k-points, bands at 8 k-points, spin-polarised): 15 min each on 16 vCPUs (Intel Xeon).", "PBEsol+U single point, 2 runs (24 atoms, 9 k-points, spin-polarised): 64 to 78 s each on 4 vCPUs (Intel Xeon).", "PBEsol+U search for the lowest filling of the orbitals (24 atoms, 9 k-points, spin-polarised, light settings): 11 min on 4 vCPUs (Intel Xeon).", "r²SCAN single point with independent-particle optics, 2 runs (24 atoms, 100 k-points, spin-polarised): 77 s (1 k-point for the optics, 81 empty bands) and 14 min (132 empty bands, k·p interpolation between the k-points) on 16 vCPUs.", "Together these used 13 vCPU-hours."]}}